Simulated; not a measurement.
{"formula": "In2Te2Se", "space_group": "Cc", "property": "doping limits", "method": {"name": "r²SCAN+rVV10 supercells of the charged native defects, at one k-point, corrected for their size, and set against HSE06's band edges", "program": "VASP 6.6.1, with our DFT code for the band edges and the permittivity, and pydefect 0.10.1 for the correction", "known_error": "Where two crystals' limits differed by 0.75 eV or more, the one with the lower value had reached the higher measured carrier density in 26 of 26 p-type pairs, mostly against three oxides, and 36 of 47 n-type ones, and in wide gaps the limits can be too hopeful by 0.7 eV or more."}, "notes": ["The limits are from vacancies of In, Te and Se; interstitial In, Te and Se; the antisites Se on In, Te on In, In on Se and In on Te. Net charges are in brackets, with any spin. With its electrons paired, each is taken at its usual charges, or, if it has none, at growing charges of both signs, up to one that is too great for it, and beyond 4 only as far as its ions' full charges lead. Unpaired electrons are tried where one of those states has a level for them. A listed state needn't be the defect's stable one anywhere in the gap, and at a high charge may include carriers that the host traps beside it. The supercell has 50 atoms, and its images lie 12.2 Å apart. There, at one mean-value k-point, away from Γ, VASP relaxed 77 defect structures with PBEsol, and then, with r²SCAN+rVV10, each defect's best at each charge that it held. A relaxation stops, often at its first step in the second functional, once it is predicted to gain under 4 meV more in the first or 8 meV in the second, and that gain is counted. One that runs out of steps may have up to 50 meV left. The size correction (after Kumagai and Oba) uses a static permittivity of 10.8 to 15.1 by axis.", "A limit is the Fermi level at which the first of these native defects costs nothing, and says nothing of whether a dopant dissolves or is shallow.", "The remaining notes are on the crystal's structure and ground state.", "The gap in r²SCAN+rVV10 is typically 20 to 30% too narrow, by our tests.", "With spin–orbit coupling a gap in r²SCAN+rVV10 is usually too narrow, so it needn't be nearer the real one than the gap without."], "caution": "Some of these results are doubtful; see the notes after them.", "structure": {"cell": {"a": 7.445, "b": 12.829, "c": 7.536, "beta": 109.44}, "sites": [["In", "4a", 0, 0.0895, 0], ["In", "4a", 0.046, 0.2575, 0.5094], ["Te", "4a", 0.1494, 0.2773, 0.9034], ["Te", "4a", 0.1939, 0.076, 0.3937], ["Se", "4a", 0.1397, 0.4185, 0.3629]], "relaxed_in": "r²SCAN+rVV10", "starting_structure": "a calculated one, made by putting other elements into a structure from the Materials Project or the Crystallography Open Database and relaxing it with the learned potential PET-OMat"}, "values": {"host_band_gap_eV": 1.69, "p_type_limit_above_valence_band_eV": 0.25, "n_type_limit_below_conduction_band_eV": -0.13, "growth_for_these_limits": "the best for each doping"}, "ground_state": {"method": "r²SCAN+rVV10", "program": "our DFT code", "energy_above_hull_meV_per_atom": 11, "magnetic_order": "none"}, "notes_on_the_results": {"notes": ["Aligned by the mean electrostatic potential, HSE06's valence-band top lies 0.24 eV below r²SCAN+rVV10's, and its conduction-band bottom 0.16 eV above r²SCAN+rVV10's, whose gap is 1.28 eV with the supercell's settings. These values leave out spin–orbit coupling, which narrows the ground state's gap by 0.17 eV. The chemical potentials are bounded by the crystal's competing phases, calculated in our DFT code with r²SCAN+rVV10 at 0 K. Any lower form of its own formula is ignored. These energies put the crystal 11 meV per atom above its competing phases of other formulas, which is within the functional's error, so it is taken as level with them, which narrows the chemical potentials' range or fixes them.", "p-type limit: 0.25 eV, counted from the valence-band top into the gap. With the Fermi level there, interstitial In (3+) costs nothing. By HSE06's edges that is too near the edge to tell whether p-type doping is hindered. This is with chemical potentials, counted from the elements at 0 K, of −1.05 eV for In, 0.00 eV for Te and −0.42 eV for Se, in equilibrium with elemental Te, solid In₂Te₃ from our own calculations and solid In₂Se₃ (structure by analogy). The limit depends on how stable solid In₂Te₃ really is, for which only a predicted structure was used.", "In that growth, with the Fermi level at the valence-band top, the formation energies, in the order in which the donors would pin it, are −0.76 eV for interstitial In (3+), 0.17 eV for interstitial In (2+, spin 1/2), 0.78 eV for In on Se (3+), 0.85 eV for Te on In (3+), 0.72 eV for Te on In (2+, spin 1/2), 1.21 eV for In on Te (3+), 0.93 eV for In on Se (2+, spin 1/2), 0.96 eV for the Se vacancy (2+), 1.35 eV for Se on In (2+, spin 1/2), 2.08 eV for Se on In (3+), 1.44 eV for the Te vacancy (2+), 0.76 eV for Te on In (+), 0.90 eV for interstitial In (+), 1.91 eV for In on Te (2+, spin 1/2), 1.24 eV for In on Se (+), 1.36 eV for Se on In (+), 1.88 eV for In on Te (+) and 2.48 eV for the Te vacancy (+, spin 1/2). Where a defect costs more at a greater charge, by these energies it never takes that charge with the Fermi level in the gap. Interstitial In (3+) has 2 Se at 2.61 Å and 2 Te at 2.79 to 2.81 Å.", "n-type limit: −0.13 eV, counted from the conduction-band bottom into the gap, and so inside the band. Only with the Fermi level there would the In vacancy (3−) and the Se vacancy (2−) cost nothing. By HSE06's edges that is too near the edge to tell whether n-type doping is hindered. This is with chemical potentials, counted from the elements at 0 K, of −0.64 eV for In, −0.28 eV for Te and −0.70 eV for Se, in equilibrium with solid In₂Te₃ from our own calculations, solid In₂Se₃ (structure by analogy) and solid In₇Te₁₀ from the Materials Project. The limit depends on how stable solid In₂Te₃ really is, for which only a predicted structure was used.", "In that growth, with the Fermi level at the conduction-band bottom, the formation energies, in the order in which the acceptors would pin it, are 0.40 eV for the In vacancy (3−), 0.27 eV for the Se vacancy (2−), 0.77 eV for the Te vacancy (2−), 0.41 eV for the Se vacancy (−, spin 1/2), 1.35 eV for the Te vacancy (3−, spin 1/2), 1.77 eV for In on Te (3−), 1.22 eV for the In vacancy (2−, spin 1/2), 1.56 eV for interstitial Se (2−), 1.63 eV for In on Te (2−, spin 1/2), 1.65 eV for interstitial Te (2−), 0.97 eV for In on Se (−), 1.13 eV for In on Te (−), 1.29 eV for the Te vacancy (−, spin 1/2), 1.79 eV for interstitial Te (−, spin 1/2) and 1.82 eV for interstitial Se (−, spin 1/2). Where a defect costs more at a greater charge, by these energies it never takes that charge with the Fermi level in the gap. Around the In vacancy (3−), its nearest Se (at first 2.54 Å away) moves about 0.45 Å outwards, and its 3 nearest Te (at first 2.84 Å away) move about 0.25 Å inwards.", "The Se vacancy (+), In on Se (5+), In on Se (4+), In on Te (5+) and In on Te (4+) are left out, since each doesn't hold that charge here, and takes electrons from the valence band or from distant atoms. In on Se (3−) and In on Se (2−) are left out, since each doesn't hold that charge here, and gives electrons to the conduction band or to distant atoms. Whether a defect holds a charge was tested only in PBEsol or r²SCAN, so a state that is left out might be held with the Fermi level between r²SCAN's band edge and HSE06's. The n-type limit lies beyond r²SCAN's own band edge, so such a state could pin the Fermi level sooner. A hole or an electron in a wide orbital that is made of a band's own states is taken to move with that band's edge from r²SCAN to HSE06. The formation energies above include that change, which is 0.48 eV for Se on In (3+), 0.24 eV for the In vacancy (2−, spin 1/2) and 0.16 eV for In on Te (2−, spin 1/2)."]}, "run_times": {"this_property": ["Our DFT code, r²SCAN single point, 2 runs (10 atoms): 18 s (3×3×3 k-mesh) and 29 s (5×5×5 k-mesh) on 4 vCPUs.", "Our DFT code, r²SCAN single point with band energies, 3 runs (10 atoms): from 8 s (3×3×3 k-mesh, bands at 5 k-points) to 52 s (3×3×3 k-mesh, bands at 76 k-points) on 4 vCPUs, summing to 79 s.", "Our DFT code, HSE06 single point with band energies (10 atoms, 60 k-points, bands at 3 k-points): 2.7 min on 32 vCPUs (Intel Xeon).", "Our DFT code, r²SCAN DFPT Γ-point phonons, permittivity and Born charges with their ground state (10 atoms, 84 k-points, 135-point k-mesh for the density and further k-points of its own for the field's response): 7.0 min on 4 vCPUs (AMD EPYC).", "pydefect, finite-size charge corrections, 110 runs: 2 to 3 s each on 4 vCPUs, summing to 3.9 min.", "Its runs, timed or not, include those on the perfect crystal, and any on an element, but not those behind its hull of competing phases."]}}